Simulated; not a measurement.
{"kind": "a ferroelectric domain wall in a random alloy", "material": "Hf₀.₉₆₄Si₀.₀₃₆O₂", "phase": "the polar orthorhombic phase (Pca2₁), with its long axis a, its polar and spacer layers of oxygen stacked along b, and its polar axis c. Its non-polar parent is taken as the cubic fluorite", "condition": "on its own relaxed lattice", "wall": "180° wall on (010), with the tetragonal pattern reversed and the polar layers in register, which is locally Pbca", "domains": "B is A under the operation (a,b,−c) about a cation's site of the cubic fluorite. The tetragonal pattern is the oxygen columns' alternating shift along a.", "route": "As the wall moves, the threefold oxygens pass through the cations' plane, into the next tetrahedron along c. A layer that is half switched shears towards the monoclinic phase, and isn't counted as a form of this wall.", "method": "Plane-wave PAW DFT at 0 K, with no applied field and no zero-point energy, in the DFT code, whose builds are named with the runs below. The main method is r²SCAN+rVV10, on whose forces the structures were relaxed. The periodic cell has 168 sites and two walls, and is 35 Å long. It holds one random arrangement (number 1), with the guests spread evenly over the planes, and its lattice is the single domain's, relaxed in the host's shape. The wall's energy is the mean of four walls, from two cells in which the domains have changed places, so that the alloy's local preference for either domain cancels. One wall was then put at four places, 5.0 Å apart, which climbing elastic bands join. The learned potential PET-MAD proposed starts and steps. It relaxed 6 shaken copies of each single domain, 11 of each place of the wall and several starting paths for each band, and DFT tried the lowest. A copy of a single domain in which a row had reversed wasn't counted, though in a rich alloy one can be lower. The values in r²SCAN, PBEsol, LDA and HSE06 are single points on the main method's structures, stretched as each one's lattice of the pure host is, which tend to agree better than separate relaxations would. In a rich alloy the pure host's stretch leaves the other methods under stress. The DFT code's energies are on a shifted 2×2×1 k-mesh, at a cutoff of 540 eV (510 in HSE06). Its search for lower electronic states was on for each of those points, which were closed shells, without spin.", "numerical_checks": "One arrangement in a small cell is only a sample. Along one series of AlScN the wall's energy strayed from a smooth trend by up to about 20%. Barriers hold only for the cell that is named, since in AlN eight lone defects' effects on one changed by 100% of their mean size, on average, in a cell of twice the area.", "series": ["The 180° wall on (010), with the tetragonal pattern reversed and the polar layers in register, which is locally Pbca, moving so that the threefold oxygens pass through the cations' plane, into the next tetrahedron along c, in HfO₂ alloyed with Si, in arrangement 1, changing the share of its Hf that is replaced", "The 180° wall on (010), with the tetragonal pattern reversed and the polar layers in register, which is locally Pbca, moving so that the threefold oxygens pass through the cations' plane, into the next tetrahedron along c, in HfO₂ with about 4% of its Hf replaced, in arrangement 1, changing the guests"], "lab_check": "No measured wall energy, barrier or binding energy was found for HfO₂ or ZrO₂, so these values are unchecked. Of the first twelve 180° walls calculated in Hf₀.₅Zr₀.₅O₂, the main method's lowest is the one that is locally Pbca, which is the one that has been imaged (PMC8814215). That is a weak test, since earlier calculations agree. A preprint's line scans find more La at two of HfO₂'s walls than in the domains (arXiv:2603.15041), and our mark, set beforehand, was that La paired with a vacancy binds by over 0.05 eV at more than half of the walls. It does so at four of the six that were calculated, one of them by only 0.07 eV, and the other two give no binding, since the vacancy hops. That too is weak, as it tests only a sign, and our rule for telling a hop was settled after those runs.", "doubts": ["Some of these results are doubtful; see the notes after them."], "wall_energy_mJ_per_m2": {"r²SCAN+rVV10": -18, "r²SCAN": -3, "PBEsol": -18, "LDA": -31, "HSE06": 4}, "agreement": "The methods include one that is about zero for the wall's energy, and span 113% of the largest value.", "frame": "The wall lies in the xy plane, with the domain A above it and B below, and a step moves it upwards, so that B grows. From the non-polar parent, A's cations are shifted against its anions towards +x, and B's towards −x, and at a 90° wall both towards +z as well. A row is a line of atoms along x.", "steps": [{"band": 3, "cations_beside_the_oxygens_that_move": {"Hf": 8}, "barrier_upwards_and_downwards_eV": {"r²SCAN+rVV10": [0.774, 1.444], "r²SCAN": [0.82, 1.581], "PBEsol": [0.743, 1.326], "LDA": [0.752, 1.239], "HSE06": [0.898, 1.704]}}], "in_r²SCAN+rVV10": {"lattice_Å": {"a": 5.254, "b": 4.997, "c": 5.032}, "shift_between_the_domains_as_a_share_of_the_pure_host's": 1.059, "wall's_area_in_the_cell_Å2": 52.9, "pure_host's_wall_energy_mJ_per_m2": -39, "bonds_and_charges": {"about": "An ion's neighbours are the counter-ions within 1.27 times the mean of its three shortest bonds.", "in_a_single_domain": {"O": {"least_and_most_Bader_charge": [-1.52, -1.29]}, "Hf": {"ions_by_number_of_neighbours": {"6": 4, "7": 50}, "shortest_mean_longest_bond_Å": [1.964, 2.142, 2.432], "least_and_most_Bader_charge": [2.72, 2.74]}, "Si": {"ions_by_number_of_neighbours": {"6": 2}, "shortest_mean_longest_bond_Å": [1.737, 1.865, 2.203], "least_and_most_Bader_charge": [3.29, 3.29]}}, "within_2.9_Å_of_the_walls": {"O": {"least_and_most_Bader_charge": [-1.52, -1.34]}, "Hf": {"ions_by_number_of_neighbours": {"7": 16}, "shortest_mean_longest_bond_Å": [1.99, 2.144, 2.302], "least_and_most_Bader_charge": [2.73, 2.74]}}}, "about_the_shift_between_the_domains": "It's the oxygens' travel on this route, which grows as the polar distortion weakens."}, "gap_on_the_k-mesh,_which_misses_Γ,_in_a_single_domain_and_with_the_walls_eV": {"r²SCAN+rVV10": [4.92, 4.86], "HSE06": [6.04, 5.98]}, "structure_in_r²SCAN+rVV10": {"about": "The atoms within 2.9 Å of the plane where the domains were joined, in Å.", "cell": [[5.032, 5.254, 0.0], [-5.032, 5.254, 0.0], [-0.016, 0.005, 34.899]], "atoms": ["O -0.793 1.860 -2.214", "O -3.270 5.945 -2.139", "O -0.729 4.547 -2.852", "O 1.748 3.327 -2.811", "O -0.728 7.183 -2.103", "O -3.254 0.668 -2.146", "O -5.751 4.503 -2.775", "Hf -0.072 0.160 -1.125", "Hf 2.465 2.429 -1.150", "Hf -0.042 5.405 -1.170", "Hf -2.585 2.414 -1.178", "O 1.199 1.361 0.209", "O -1.316 6.489 0.236", "O 1.172 3.856 -0.197", "O 3.653 3.980 -0.099", "O 1.208 6.614 0.219", "O -1.321 1.264 0.208", "O -3.877 3.858 -0.248", "O -1.350 3.968 -0.246", "Hf -0.076 2.809 1.151", "Hf -2.617 5.053 1.111", "Hf -0.106 8.037 1.155", "Hf 2.411 5.064 1.235", "O 0.726 2.031 2.869", "O -2.102 6.018 2.857", "O 0.531 4.635 2.085", "O 3.043 3.251 2.392", "O 0.704 7.224 2.781", "O -1.823 0.722 2.830", "O -4.459 4.570 2.063", "O -1.872 3.375 2.141"]}, "notes_on_the_results": {"doubts": ["Band 1 has more humps than its images resolve, so a lower form or path may have been missed.", "Band 1 passes a form that lies at least 21 meV below both its ends (2% of its height), which the values leave out.", "Band 2 has more humps than its images resolve, so a lower form or path may have been missed.", "Band 3 passes a form that lies at least 34 meV below both its ends (2% of its height), which the values leave out."]}, "run_times": ["r²SCAN+rVV10 relaxation of the unit cell, with starts or steps proposed by the learned potential PET-MAD, and its Berry phases (12 atoms): 73 s on 8 vCPUs (AMD EPYC).", "r²SCAN+rVV10 relaxations and elastic bands of a clean wall in the DFT code, with starts or steps proposed by the learned potential PET-MAD (84 atoms): 2,595 s on 8 vCPUs (AMD EPYC).", "r²SCAN+rVV10 single points, with a search for lower electronic states (84 atoms): 558 s on 8 vCPUs (AMD EPYC).", "r²SCAN+rVV10 relaxations of the alloy's two single domains, in the DFT code, with starts or steps proposed by the learned potential PET-MAD (168 atoms): 792 s on 8 vCPUs (AMD EPYC).", "r²SCAN+rVV10 relaxations of the alloy with the wall at one place, in the DFT code, with starts or steps proposed by the learned potential PET-MAD, 5 runs (168 atoms): 302 to 586 s each on 8 vCPUs (AMD EPYC).", "r²SCAN+rVV10 elastic bands of one step of the wall, in the DFT code, with starts or steps proposed by the learned potential PET-MAD, 3 runs (168 atoms): 2,158 to 2,400 s each on 8 vCPUs (AMD EPYC).", "r²SCAN+rVV10 single points, with a search for lower electronic states (168 atoms): 1,617 s on 16 vCPUs (AMD EPYC).", "r²SCAN relaxation of the unit cell, with starts or steps proposed by the learned potential PET-MAD, and its Berry phases (12 atoms): 61 s on 8 vCPUs (AMD EPYC).", "r²SCAN single points, with a search for lower electronic states (168 atoms): 4,155 s on 16 vCPUs (Intel Xeon).", "PBEsol relaxation of the unit cell, with starts or steps proposed by the learned potential PET-MAD, and its Berry phases (12 atoms): 63 s on 8 vCPUs (AMD EPYC).", "PBEsol single points, with a search for lower electronic states (168 atoms): 376 s on 16 vCPUs (AMD EPYC).", "LDA relaxation of the unit cell, with starts or steps proposed by the learned potential PET-MAD, and its Berry phases (12 atoms): 55 s on 8 vCPUs (AMD EPYC).", "LDA single points, with a search for lower electronic states (168 atoms): 345 s on 16 vCPUs (AMD EPYC).", "HSE06 relaxation of the unit cell, with starts or steps proposed by the learned potential PET-MAD (12 atoms): 63 s on 8 vCPUs (AMD EPYC).", "HSE06 single points, with a search for lower electronic states (168 atoms): 216 s on one H200."]}